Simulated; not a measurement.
{"formula": "TlH2PO4", "space_group": "P-1", "property": "refractive index and optical absorption", "method": {"name": "r²SCAN by independent particles, moved to HSE06's gap, without excitons, local fields, phonons or spin–orbit coupling", "program": "dft", "known_error": "In our tests on 54 crystals with direct gaps over 1.2 eV, it missed the refractive index measured below the gap by 3% on average, while Abbe numbers were about a quarter too high, and absorption near the edge was often only half the measured."}, "notes": ["If p, d or f levels of Tl form a band edge, spin–orbit coupling mixes them, which can brighten a weak or forbidden transition, though not one that parity forbids, and can shrink the spread between polarisations.", "The onsets share the error of HSE06's gap. In our tests on 56 compounds of Tl, Pb or Bi, HSE06 without spin–orbit coupling missed the measured gap by 0.5 eV on average, and was usually too wide.", "Coordinates of k are in the reciprocal axes of the conventional cell.", "The remaining notes are on the crystal's structure and ground state.", "The gap in r²SCAN is typically 20 to 30% too narrow, by our tests.", "With spin–orbit coupling a gap in r²SCAN is usually too narrow, so it needn't be nearer the real one than the gap without."], "caution": "Some of these results are doubtful; see the notes after them.", "structure": {"cell": {"a": 6.57, "b": 8.997, "c": 14.893, "alpha": 72.64, "beta": 88.34, "gamma": 90.14}, "sites": [["Tl", "2i", 0.2191, 0.4447, 0.1186], ["Tl", "2i", 0.2761, 0.424, 0.6258], ["Tl", "2i", 0.2156, 0.9326, 0.6304], ["Tl", "2i", 0.2775, 0.9389, 0.138], ["H", "2i", 0.0261, 0.7333, 0.4935], ["H", "2i", 0.0201, 0.7735, 0.9906], ["H", "2i", 0.2359, 0.128, 0.8205], ["H", "2i", 0.2396, 0.5575, 0.3169], ["H", "2i", 0.2517, 0.5841, 0.811], ["H", "2i", 0.256, 0.1089, 0.3131], ["H", "2i", 0.4727, 0.7375, 0.9891], ["H", "2i", 0.479, 0.7742, 0.4911], ["P", "2i", 0.2596, 0.803, 0.3761], ["P", "2i", 0.2537, 0.8258, 0.8737], ["P", "2i", 0.2652, 0.3011, 0.3767], ["P", "2i", 0.2698, 0.3285, 0.8783], ["O", "2i", 0.1199, 0.3568, 0.9505], ["O", "2i", 0.1121, 0.8618, 0.9517], ["O", "2i", 0.1187, 0.6861, 0.4525], ["O", "2i", 0.1092, 0.203, 0.4462], ["O", "2i", 0.1436, 0.7318, 0.8204], ["O", "2i", 0.1665, 0.4577, 0.3165], ["O", "2i", 0.1657, 0.2295, 0.8207], ["O", "2i", 0.1488, 0.9491, 0.3235], ["O", "2i", 0.3209, 0.489, 0.8012], ["O", "2i", 0.3459, 0.7118, 0.313], ["O", "2i", 0.3369, 0.9815, 0.8126], ["O", "2i", 0.3235, 0.2145, 0.3018], ["O", "2i", 0.4312, 0.7204, 0.9269], ["O", "2i", 0.4567, 0.3399, 0.4202], ["O", "2i", 0.4349, 0.8555, 0.4306], ["O", "2i", 0.4662, 0.2514, 0.9179]], "relaxed_in": "r²SCAN", "starting_structure": "a measured one from the Crystallography Open Database"}, "values": {"refractive_index_at_long_wavelengths": 1.72, "electronic_permittivity": 2.96, "refractive_index_at_589_nm": 1.75, "refractive_index_at_589_nm_by_polarisation": {"at 40° from c": 1.74, "at 39° from a": 1.74, "along b": 1.75}, "birefringence_at_long_wavelengths": 0.011, "birefringence_at_589_nm": 0.013, "abbe_number": 40, "onset_of_direct_absorption_at_1_per_μm_eV": 5.62, "onset_above_band_gap_eV": 0.25, "onset_of_direct_absorption_at_10_per_μm_eV": 5.99, "direct_absorption_at_589_nm_per_μm": 0, "efficiency_of_an_ideal_solar_cell_0.5_μm_thick_by_direct_absorption_percent": 0.0}, "ground_state": {"method": "r²SCAN", "program": "dft", "energy_above_hull_meV_per_atom": 0, "magnetic_order": "none"}, "notes_on_the_results": {"notes": ["Every transition is moved up by 0.80 eV, which makes the least direct gap 5.38 eV, as in HSE06. That is also its band gap, to within 0.02 eV.", "The transition across r²SCAN's least direct gap, at the zone-boundary point k = (0, 0, 0.5), is weak: its Kane energy 2|p|²/m is 0.20 eV, as a mean over polarisations. That is summed over the 2 transitions within about 0.03 eV of the lowest. The first transition at that point whose mean Kane energy is 1 eV or more lies 0.30 eV higher.", "Some polarisation reaches 1 per μm at 5.45 eV, and at 5.86 eV all of them do, a spread of 0.41 eV. The first polarisation lies nearly perpendicular to the ab plane and the last nearly perpendicular to the bc plane, 86° apart.", "Up to 12 eV, the mean ε₂, smoothed by 0.1 eV, has a peak of 4.1 at 8.4 eV.", "Spin–orbit coupling, which is left out, narrows the least direct gap by 0.23 eV, and may move the onsets by as much.", "The remaining notes are on the crystal's structure and ground state.", "The ground state's band edges weren't searched for again with spin–orbit coupling, so its gap with that may be too wide."]}, "run_times": {"this_property": ["HSE06 single point with band energies (64 atoms, 8 k-points, bands at 5 k-points): 29 s on 32 vCPUs (AMD EPYC).", "r²SCAN single point with independent-particle optics (64 atoms, 24 k-points, 12-point k-mesh for the optics, 359 bands, k·p interpolation between the k-points): 46 s on 16 vCPUs (AMD EPYC).", "r²SCAN single point with independent-particle optics (64 atoms, 24 k-points, 1 k-point for the optics, 116 empty bands): 57 s on 16 vCPUs (Intel Xeon).", "Together these used 43 vCPU-minutes."]}}